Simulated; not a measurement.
{"property": "capture of carriers at a defect's level", "host": "wurtzite GaN", "formula": "GaN", "space_group": "P6_3mc", "defect": "As on a site of N next to Li on a site of Ga", "symbol": "As_N–Li_Ga", "level": "(-1/-2)", "series": ["Capture at the levels of As_N–Li_Ga in wurtzite GaN", "Capture at the (-1/-2) level of As_N in wurtzite GaN, alone and with a neighbouring defect", "Capture at the (-1/-2) level of Li_Ga in wurtzite GaN, alone and with a neighbouring defect"], "method": "Every value is calculated by DFT, and not measured, in our plane-wave PAW DFT code. Each is under its method's name: the screened hybrid HSE06; DD-r²SCAN, which is r²SCAN with a share of 1/ε∞ = 0.184 of unscreened exact exchange; the middle-range hybrid HISS; or plain r²SCAN, whose gap is too narrow. The cell has 156 sites, on r²SCAN's lattice, with one mean-value k-point and smooth cutoffs centred on 480 eV (HSE06 and HISS) and 510 eV (DD-r²SCAN and r²SCAN). Each charge's start came from a search of many sites, shapes and spins in r²SCAN and HSE06, on an earlier build. HSE06 relaxed those starts. To find two states that a downhill path joins, one charge's structure is then given the other charge and relaxed. Each method relaxed both states at those spins, and followed each along the line through the minima, with closed shells kept unpolarised. Lower electronic states were searched for at both minima's structures, and not at the other points. The points take a looser SCF tolerance than the default, which moved a test's energy by under 0.2 meV. Where the carrier leaves its orbital on the defect, the difference of the two curves is extended as a straight line. Levels have Kumagai and Oba's correction (Phys. Rev. B 89, 195205), and count from that method's own band edges. The ions beyond the cell are added, as a second vibration that a point charge displaces, to the relaxation energies, Huang–Rhys factors, light, barriers and cross-sections. Cross-sections follow Alkauskas, Yan and Van de Walle (Phys. Rev. B 90, 075202), on each method's anharmonic curves. All take HSE06's electron–phonon coupling with the bands within 26 meV of the edge, uncorrected for the cell's charge, and a point charge's Sommerfeld factor at HSE06's harmonic mean mass. That analysis is by our own code. There is no spin–orbit coupling, dispersion term, vibrational entropy or narrowing of the gap by vibrations.", "lab_check": {"result": "This kind missed most of the marks that were set before it was compared with measurements. Only its levels passed. The figures are HSE06's, mostly for Si, Ge and GaN, and no gate oxide or silicon nitride was checked.", "levels": "Passed in HSE06 and DD-r²SCAN, and missed in the other two. 55 of 57 were found, and missed by 0.13 eV on average (10% of the gap), and by up to 0.67. DD-r²SCAN's missed by 0.13, HISS's by 0.18 and r²SCAN's by 0.28. Differences within a host missed by 0.14 eV, which is 90% of their mean size, though those over 0.2 eV had the right sign in 93% of pairs. The only three in oxides (Ga₂O₃ and ZnO) were all about 0.4 eV too shallow (34 to 71% of their depth). HSE06's gaps of GaN and AlN are 8% too narrow, and the other hybrids' 5 to 16% too wide. Oxides' gaps may be further off.", "relaxation_energies": "Missed. 20 were too large by 0.17 eV on average (53% of the measured mean), as an offset and not a factor, and the other hybrids' were larger still. In GaN about 0.07 eV of that comes from how the measured ones are defined. Changes within a host were good to 28%, and those over 0.1 eV had the right sign in 96% of pairs. Ten phonon energies were 37% too low, largely as they leave out the ions beyond the cell.", "light": "Missed. All 16 energies were too low, by 0.45 eV on average (17%; DD-r²SCAN's missed by 12% and HISS's by 11%) and by up to 1.3 in ZnO, though changes over 0.2 eV within a host all had the right sign. Ten widths in GaN were within 11% on average, but their order was unreliable.", "cross_sections": "Missed badly. 30 of 44 got a value. The 16 that release under three times their relaxation energy were off by a median factor of 10, and by up to 10⁵. The other 14 were off by a median factor of about 6,000, and by up to 10¹⁰ or more, nearly all too low, as were all 7 at attractive centres.", "barriers": "Missed. The cross-sections' own had a value for only 11, which missed by 0.02 eV on average, or as much as their size. Of the 16 classical barriers on the curves, 8 were under 0.1 eV, and the rest were 0.12 to 2.3 eV. So a high barrier or a small cross-section here doesn't show that the real capture is slow."}, "known_error": "A random sample, of 69 levels of 25 defects, was repeated in HSE06 in a cell about twice as large, at one k-point. In gaps over 2 eV the levels moved by 0.3% of the gap on average, the relaxation energies by 1.5% of their mean and the barriers by 5% of theirs. In narrower gaps those were 1.3%, 7% and 27%, the last mostly in a few cases. Cross-sections typically moved under twofold, but at worst by over 10⁵ (in Ge). By the later, fuller set of those repeats, about one in nine distances between the minima, and one in seven Huang–Rhys factors, moved by 10% or more. Searching 26 crossings in all coordinates changed their barriers by about 20% of their mean, and lowered 5 by over 0.1 eV. In a small cell, VASP's HSE06 repeated 172 sums of the two relaxation energies to 0.3% of their mean in the wider gaps, and to 0.5% in the narrower. In one more it ended in another electronic state, and was 55% higher. A barrier that rests on an extended curve is rough. Searching 61 defects again, with three times the random moves, found a lower state at 7 of their 183 stable charges (4%).", "definitions": "Q is the mass-weighted distance along the straight line from the higher charge's minimum (x = 0) to the lower's (x = 1). A charge's relaxation energy is its energy at the other's structure above its own minimum. Its phonon energy is from the cell's curvature along Q about that minimum, and its Huang–Rhys factor counts the phonons in its relaxation. A barrier on the curves is the least classical energy at which the two states meet, with the carrier at its band's edge. Tunnelling or a crossing off the line can make a real activation energy far lower, and a repulsive centre's field adds to it. Marcus's is (released − λ)²/4λ, for the mean relaxation energy λ, where the two are within twofold. A capture is inverted if it releases more than the final charge's relaxation energy. Light's energies are vertical ones, between the level and that band's edge. They're given where they lie in the gap and both charges keep the carrier on the defect, and don't show that it glows. A width is at half height, for a Gaussian. It takes one vibration along the line for all those in the cell, and so is narrower than they would give wherever soft and stiff ones both take part. A cross-section is for direct capture by many phonons alone, into one final structure, and is the coefficient over √(3kT/m), with the density-of-states mass. It leaves out capture through excited or hydrogen-like states, other vibrations, Auger capture and light, so a real one can be far larger. The carrier is taken to be in its band, though many oxides trap holes by themselves. A host's atom between the sites, with an empty site beside it, has sometimes just swung aside by about 1 Å, with its bonds whole. A small v is a vacancy.", "band_gap_eV": {"HSE06": 3.21, "DD-r²SCAN": 3.69, "HISS": 4.06, "r²SCAN": 2.36}, "level_above_valence_band_eV": {"HSE06": 2.14, "DD-r²SCAN": 2.36, "HISS": 2.45, "r²SCAN": 1.68}, "distance_between_the_minima_u½Å": {"HSE06": 1.52, "DD-r²SCAN": 1.56, "HISS": 1.69, "r²SCAN": 1.39}, "longest_move_of_an_atom_Å": {"HSE06": 0.11, "DD-r²SCAN": 0.1, "HISS": 0.09, "r²SCAN": 0.11}, "part_of_each_relaxation_energy_from_ions_beyond_the_cell_eV": 0.14, "states": [{"charge": -1, "net_spin_μB": 1, "structure_in_HSE06": "One As lies 0.31 Å from a 4-fold site of N, with 3 Ga at 2.30 Å and 1 Li at 2.39 Å. One Li lies 0.74 Å from a 4-fold site of Ga, with 4 N at 1.96 to 2.46 Å, 1 As at 2.39 Å and 3 Ga at 2.64 Å. Those two atoms are 2.39 Å apart.", "relaxation_energy_eV": {"HSE06": 0.49, "DD-r²SCAN": 0.5, "HISS": 0.56, "r²SCAN": 0.43}, "phonon_energy_meV": {"HSE06": 35, "DD-r²SCAN": 35, "HISS": 35, "r²SCAN": 35}, "Huang_Rhys_factor": {"HSE06": 11.0, "DD-r²SCAN": 12.0, "HISS": 14.0, "r²SCAN": 9.7}}, {"charge": -2, "net_spin_μB": 0, "structure_in_HSE06": "One As lies 0.33 Å from a 4-fold site of N, with 1 Li at 2.25 Å and 3 Ga at 2.26 Å. One Li lies 0.63 Å from a 4-fold site of Ga, with 4 N at 2.01 to 2.59 Å, 1 As at 2.25 Å and 3 Ga at 2.73 Å. Those two atoms are 2.25 Å apart.", "relaxation_energy_eV": {"HSE06": 0.52, "DD-r²SCAN": 0.54, "HISS": 0.59, "r²SCAN": 0.46}, "phonon_energy_meV": {"HSE06": 37, "DD-r²SCAN": 37, "HISS": 37, "r²SCAN": 37}, "Huang_Rhys_factor": {"HSE06": 12.0, "DD-r²SCAN": 12.0, "HISS": 14.0, "r²SCAN": 10.0}}], "electron_capture": {"reaction": "As_N–Li_Ga(-1) + e⁻ → As_N–Li_Ga(-2)", "centre": "repulsive", "energy_released_eV": {"HSE06": 1.07, "DD-r²SCAN": 1.34, "HISS": 1.6, "r²SCAN": 0.68}, "barrier_on_the_curves_eV": {"r²SCAN": 0.03}, "Marcus's_barrier_eV": {"HSE06": 0.16, "DD-r²SCAN": 0.32, "HISS": 0.45, "r²SCAN": 0.03}, "emitted_light_eV": {"HSE06": 0.55, "DD-r²SCAN": 0.8, "HISS": 1.01, "r²SCAN": 0.22}, "its_width_at_0_K_eV": {"HSE06": 0.39, "DD-r²SCAN": 0.39, "HISS": 0.41}, "absorbed_light_that_frees_the_carrier_eV": {"HSE06": 1.56, "DD-r²SCAN": 1.84, "HISS": 2.17, "r²SCAN": 1.11}, "direct_multiphonon_cross_section_at_300_K_cm²": {"HSE06": 1.3e-19, "DD-r²SCAN": 7.9e-21, "HISS": 6e-22, "r²SCAN": 1.4e-18}, "its_range_among_the_hybrids_in_decades": 2.3, "in_HSE06": {"coupling_eV_per_u½Å": 0.0047, "coupling_taken_at": "As_N–Li_Ga(-2)", "Sommerfeld_factor_at_300_K": 0.034, "coefficient_at_300_K_cm³_per_s": 3.4e-12, "cross_section_cm²": {"150 K": 2.6e-20, "450 K": 3.5e-19}, "its_activation_energy_near_300_K_eV": 0.06}}, "hole_capture": {"reaction": "As_N–Li_Ga(-2) + h⁺ → As_N–Li_Ga(-1)", "centre": "attractive", "energy_released_eV": {"HSE06": 2.14, "DD-r²SCAN": 2.36, "HISS": 2.45, "r²SCAN": 1.68}, "barrier_rests_on_an_extended_curve_in": "HSE06, DD-r²SCAN, HISS and r²SCAN", "Marcus's_barrier_eV": {"HSE06": 1.33, "DD-r²SCAN": 1.61, "HISS": 1.52, "r²SCAN": 0.86}, "emitted_light_eV": {"HSE06": 1.65, "DD-r²SCAN": 1.85, "HISS": 1.89, "r²SCAN": 1.25}, "its_width_at_0_K_eV": {"HSE06": 0.37, "DD-r²SCAN": 0.37, "HISS": 0.39, "r²SCAN": 0.35}, "absorbed_light_that_frees_the_carrier_eV": {"HSE06": 2.66, "DD-r²SCAN": 2.89, "HISS": 3.05, "r²SCAN": 2.14}, "doubts_on_the_cross_section": "In HSE06 the capture releases over three times its relaxation energy, where one vibration gives far too little, and other routes usually take over. An attractive centre often captures much faster through its hydrogen-like states.", "direct_multiphonon_cross_section_at_300_K_cm²": {"HSE06": "under 1e-24", "DD-r²SCAN": "under 1e-24", "HISS": "under 1e-24", "r²SCAN": 5e-23}, "in_HSE06": {"coupling_eV_per_u½Å": 0.0015, "coupling_taken_at": "As_N–Li_Ga(-1)", "Sommerfeld_factor_at_300_K": 23.0}}, "agreement_between_methods": {"the_level_lies": {"in the gap's upper half": "HSE06, DD-r²SCAN, HISS and r²SCAN"}, "the_lower_barrier_on_the_curves_is": {"the electron's": "HSE06, DD-r²SCAN, HISS and r²SCAN"}, "the_electron's_capture_is": {"inverted": "HSE06, DD-r²SCAN, HISS and r²SCAN"}, "the_hole's_capture_is": {"inverted": "HSE06, DD-r²SCAN, HISS and r²SCAN"}, "range_of_λ_among_the_hybrids_as_percent_of_its_mean": 14}, "atoms_in_HSE06": {"orbital_that_takes_the_carrier": "By Löwdin's projections at x = 0.5 and one k-point, which can make like atoms differ, it has 49% on As1 (mostly p), 8% on N3 (mostly p), 8% on N2 (mostly p) and 8% on N1 (mostly p), and 3% on the half of the atoms that is furthest from the defect.", "bonds_and_near_distances_that_change_most_Å_from_-1_to_-2": ["N4–Li1 2.455 → 2.595", "As1–Li1 2.385 → 2.253", "Ga6–Li1 2.639 → 2.731", "Ga5–Li1 2.638 → 2.729", "Ga4–Li1 2.637 → 2.728", "N1–Li1 1.961 → 2.007"], "columns": "atom | place at x = 0, in Å from the defect's middle | move to x = 1, in Å | moments at x = 0 and 1, in μB | Bader charges likewise", "nearest_atoms": ["As1 | 0.00 0.00 1.19 | 0.00 0.00 -0.03 | 0.45 0.00 | -0.74 -1.00", "Li1 | 0.00 0.00 -1.19 | 0.00 0.00 0.11 | 0.02 0.00 | 0.86 0.85", "N2 | -1.70 0.98 -1.15 | -0.04 0.02 -0.06 | 0.08 0.00 | -1.71 -1.73", "Ga1 | 0.00 -2.08 2.17 | 0.00 0.07 0.03 | 0.03 0.00 | 1.47 1.42", "Ga2 | 1.80 1.03 2.17 | -0.06 -0.03 0.03 | 0.03 0.00 | 1.47 1.42", "Ga3 | -1.80 1.03 2.17 | 0.06 -0.03 0.03 | 0.03 0.00 | 1.47 1.42", "N4 | 0.00 0.00 -3.65 | 0.00 0.00 -0.03 | 0.00 0.00 | -1.71 -1.71", "Ga4 | 0.00 -1.87 -3.05 | 0.00 0.00 -0.02 | 0.01 0.00 | 1.67 1.67", "Ga5 | 1.63 0.94 -3.04 | 0.00 0.00 -0.02 | 0.01 0.00 | 1.67 1.67", "Ga6 | -1.63 0.94 -3.05 | 0.00 0.00 -0.02 | 0.01 0.00 | 1.67 1.67"]}, "curves_in_HSE06": {"columns": "x | Q in u½Å | the cell's energy in eV above its own minimum, of As_N–Li_Ga(-1) | of As_N–Li_Ga(-2). Brackets mark a point that the curve leaves out, as one charge's electrons are changing their state there or before it, and a dash one that wasn't obtained.", "points": ["-2.80 | -4.26 | 2.595 | 4.889", "-2.05 | -3.11 | 1.396 | 3.234", "-1.33 | -2.02 | 0.597 | 1.947", "-0.64 | -0.97 | 0.139 | 0.986", "0.00 | 0.00 | 0.000 | 0.375", "0.25 | 0.38 | 0.022 | 0.213", "0.50 | 0.76 | 0.086 | 0.095", "1.00 | 1.52 | 0.345 | 0.000", "1.61 | 2.44 | 0.891 | 0.144", "2.23 | 3.39 | 1.720 | 0.607", "2.86 | 4.34 | (2.701) | 1.407", "3.51 | 5.33 | – | 2.609"]}, "host_crystal": {"primitive_cell_Å": ["3.1839 0.0000 0.0000", "-1.5920 2.7574 0.0000", "0.0000 0.0000 5.1846"], "supercell_matrix": [[3, -1, 1], [-2, -3, 2], [1, -2, -2]], "nearest_image_Å": 12.6, "means_over_directions_in_r²SCAN": {"optical_permittivity": 5.43, "static_permittivity": 9.95, "mean_longitudinal_optical_phonon_meV": 91}, "masses_of_one_band_and_valley_in_HSE06": {"electron": {"density_of_states": 0.2, "harmonic_mean": 0.2}, "hole": {"density_of_states": 1.4, "harmonic_mean": 0.51}}}, "run_times": ["HSE06 relaxation and search for lower electronic states in our DFT code, 3 runs (156 atoms): 23 to 27 s each on one H100.", "HSE06 in our DFT code: both charges' relaxations, the points of both curves, and the searches for lower electronic states (156 atoms): 181 s on one H100.", "HSE06 relaxation of the perfect supercell, and band edges in the primitive cell, in our DFT code (156 atoms): 19 s on one H200.", "HSE06 electron–phonon couplings with the band edges in our DFT code (156 atoms): 123 s on one H100.", "DD-r²SCAN in our DFT code: both charges' relaxations, the points of both curves, and the searches for lower electronic states (156 atoms): 222 s on one H100.", "DD-r²SCAN relaxation of the perfect supercell, and band edges in the primitive cell, in our DFT code (156 atoms): 17 s on one H200.", "HISS in our DFT code: both charges' relaxations, the points of both curves, and the searches for lower electronic states (156 atoms): 233 s on one H100.", "HISS relaxation of the perfect supercell, and band edges in the primitive cell, in our DFT code (156 atoms): 28 s on one H200.", "r²SCAN in our DFT code: both charges' relaxations, the points of both curves, and the searches for lower electronic states (156 atoms): 831 s on 32 vCPUs (AMD EPYC 9755).", "r²SCAN relaxation of the perfect supercell, and band edges in the primitive cell, in our DFT code (156 atoms): 12 s on one H200."]}